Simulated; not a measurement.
{"formula": "Zr2Ni3Ir3", "space_group": "Pmmm", "property": "electric field gradients and quadrupole couplings", "method": {"name": "r²SCAN", "program": "our DFT code", "known_error": "These runs use our DFT code's usual PAW data, as the ground state did."}, "notes": ["The gradients are for atoms at rest. Vzz is the tensor's principal value of largest size. A coupling is the size of eQVzz/h, for the isotope's tabulated quadrupole moment Q (Stone, IAEA, INDC(NDS)-0833, 2021). A site's number counts its element's sites in the structure's order.", "Spin–orbit coupling is left out, which can move the gradients at and beside Ir. In our tests it moved some heavy elements' by next to nothing, and Bi's in Bi₂Se₃ by over half.", "The gradients are those of the magnetic state, whose order, uneven filling of the orbitals or slight distortion can give a site a gradient or an asymmetry that the structure's symmetry forbids. Where it makes a site's atoms differ, the largest is given. An NQR line leaves out the hyperfine field of that order, which would split it.", "The remaining notes are on the crystal's structure and ground state.", "r²SCAN can give a metal moments that are too large, or that the real one lacks, and can choose the wrong order."], "caution": "Some of these results are doubtful; see the notes after them.", "values": {"sites": {"Zr": {"Vzz_1e21_V_per_m2": 2.4, "asymmetry": 0.74, "isotope": "91Zr", "quadrupole_coupling_size_MHz": 10.2, "highest_NQR_line_MHz": 2.82}, "Ni1": {"Vzz_1e21_V_per_m2": -2.52, "asymmetry": 0.7, "isotope": "61Ni", "quadrupole_coupling_size_MHz": 9.88, "highest_NQR_line_MHz": 5.34}, "Ni2": {"Vzz_1e21_V_per_m2": -1.69, "asymmetry": 0.33, "isotope": "61Ni", "quadrupole_coupling_size_MHz": 6.62, "highest_NQR_line_MHz": 3.37}, "Ir1": {"Vzz_1e21_V_per_m2": 10.5, "asymmetry": 0.64, "Vzz_axis": "along c", "isotope": "191Ir", "quadrupole_coupling_size_MHz": 207, "highest_NQR_line_MHz": 110}, "Ir2": {"Vzz_1e21_V_per_m2": -13.5, "asymmetry": 0.07, "Vzz_axis": "along a", "isotope": "191Ir", "quadrupole_coupling_size_MHz": 266, "highest_NQR_line_MHz": 133}, "Ir3": {"Vzz_1e21_V_per_m2": 11.2, "asymmetry": 0.82, "Vzz_axis": "along c", "isotope": "191Ir", "quadrupole_coupling_size_MHz": 221, "highest_NQR_line_MHz": 122}}}, "structure": {"cell": {"a": 3.893, "b": 3.88, "c": 7.598}, "sites": [["Zr", "2q", 0, 0, 0.247], ["Ni", "1b", 0.5, 0, 0], ["Ni", "2t", 0.5, 0.5, 0.247], ["Ir", "1d", 0.5, 0, 0.5], ["Ir", "1e", 0, 0.5, 0], ["Ir", "1g", 0, 0.5, 0.5]], "relaxed_in": "r²SCAN", "starting_structure": "a calculated one from the Alexandria database"}, "ground_state": {"method": "r²SCAN", "program": "our DFT code", "energy_above_hull_meV_per_atom": 14, "magnetic_order": "ferromagnetic"}, "notes_on_the_results": {"notes": ["By Löwdin's projections in our DFT code, Ir1's d orbitals hold 8.01 electrons, and dxy + dx²−y² − (dxz + dyz)/2 − dz² is −0.11, with z along the axis of Vzz; Ir2's d orbitals hold 8.11 electrons, and dxy + dx²−y² − (dxz + dyz)/2 − dz² is +0.02, with z along the axis of Vzz; Ir3's d orbitals hold 8.01 electrons, and dxy + dx²−y² − (dxz + dyz)/2 − dz² is −0.12, with z along the axis of Vzz. These counts move charge from anions to cations, so they compare only between sites with like neighbours, and to about 0.03 electron. A positive imbalance makes Vzz more positive, but uneven p orbitals, which aren't counted, often outweigh it.", "The gradient at Ir1, Ir2 and Ir3 is less sure than the known error says.", "The gradient at Ni1 and Ni2 is less sure than the known error says. In our repeats of gradients over 0.3 × 10²¹ V/m² that passed our other checks, our DFT code's and VASP's sizes differed by over a quarter at 17 of 48 sites of Ni, against 4% of the sites of most other elements.", "At Zr, Ni1 and Ni2, a coarser mesh of k-points may change the gradient by up to a quarter, or by 0.04 × 10²¹ V/m² where it is small.", "Where the asymmetry is near 1, Vzz's sign and axis say little."]}, "run_times": {"this_property": ["Our DFT code, r²SCAN single point with electric field gradients (8 atoms, 3,468 k-points, spin-polarised): 3.6 min on 16 vCPUs (Intel Xeon).", "Our DFT code, r²SCAN single point with electric field gradients on a coarser k-mesh as a check (8 atoms, 1,584 k-points, spin-polarised): 2.6 min on 16 vCPUs (Intel Xeon).", "Our DFT code, r²SCAN single point (8 atoms, 800 k-points, spin-polarised): 49 s on 16 vCPUs (AMD EPYC).", "Together these used 1.9 vCPU-hours."]}}